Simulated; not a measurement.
{"formula": "Y(SeO3)F", "space_group": "P2_1/m", "property": "vacancy", "of": {"defect": "O vacancy", "site": ["O", "2e", 0.0777, 0.25, 0.4796], "charge": 0}, "method": {"name": "r²SCAN supercell, relaxed in a fixed cell", "program": "dft", "known_error": "In 25 pure metals the vacancy's energy was 0.3 eV from the measured one on average and up to 1.1 eV off, and O's in twelve oxides 0.8 eV and up to 1.9; no alloy or metallic compound was checked, and of magnetic compounds only two oxides, whose O vacancies were 0.3 and 0.9 eV too high."}, "notes": ["It is in a supercell of 72 atoms that repeats every 10.8 Å.", "In the compound the chemical potential of O is at most its element's, and wherever it is lower, the vacancy costs less by as much.", "Only the neutral defect was calculated, though in a crystal with a gap a charged one may cost less.", "An element's sites are numbered in the order in which the structure lists them.", "The remaining notes are on the crystal's structure and ground state.", "A real form can lie above another if it is made at high pressure or temperature. DFT can also misrank two forms, as r²SCAN puts rutile above anatase, and hcp Co above bcc.", "The gap in r²SCAN is typically 20 to 30% too narrow, by our tests."], "caution": "The crystal's structure or ground state is in some doubt; see the notes after the results.", "values": {"formation_energy_with_its_atom_put_in_its_element_eV": 3.09, "the_same_with_no_atom_moved_eV": 3.33, "element_as": "O₂ molecules", "change_of_net_moment_muB": 0.0}, "structure": {"cell": {"a": 4.387, "b": 7.013, "c": 6.562, "beta": 95.62}, "sites": [["Y", "2e", 0.0397, 0.25, 0.1326], ["Se", "2e", 0.8175, 0.25, 0.6486], ["O", "2e", 0.0777, 0.25, 0.4796], ["O", "4f", 0.0564, 0.574, 0.1806], ["F", "2e", 0.5392, 0.25, 0.1412]], "relaxed_in": "r²SCAN", "starting_structure": "a calculated one from the Materials Project"}, "ground_state": {"method": "r²SCAN", "program": "dft", "energy_above_hull_meV_per_atom": 11, "magnetic_order": "none"}, "notes_on_the_results": {"notes": ["Of the sites that DFT relaxed, the cheapest is O1.", "Relaxing moves the nearest atom, Se, by 0.14 Å inwards.", "The crystal's gap in r²SCAN is 4.46 eV, and the vacancy leaves 2.0 electrons in it, about 1.9 eV above the valence band.", "A learned potential (PET-OMat) gave DFT its first guesses, and found no other low minimum by pushing the atoms around this vacancy. Also relaxed: O2, 0.23 eV higher (its largest move is O's 0.22 Å and its highest filled level lies about 1.8 eV above the valence band).", "The remaining notes are on the crystal's structure and ground state.", "Another structure of this formula, one from the Materials Project in space group P2_1/c, lies 7 meV per atom below the crystal."]}, "run_times": {"this_property": ["The learned potential PET-OMat, relaxations of a supercell with a vacancy (71 atoms, 2 defect positions): 2.2 min on 16 vCPUs (AMD EPYC).", "r²SCAN relaxation in a fixed cell, 3 runs (9 k-points): from 28 s (72 atoms, 5 steps) to 48 s (71 atoms, 7 steps) on 16 vCPUs (AMD EPYC), summing to 1.9 min.", "r²SCAN single point, 7 runs (71 atoms): from 19 s (9 k-points) to 48 s (9 k-points, spin-polarised) on 16 vCPUs (AMD EPYC), summing to 3.7 min.", "r²SCAN single point, 2 runs (12 atoms): 8 s (54 k-points) and 11 s (96 k-points) on 4 vCPUs (AMD EPYC).", "Together these used 2.1 vCPU-hours.", "Its runs, timed or not, include those on the perfect crystal, but not any shared ones behind its element's energy."]}}